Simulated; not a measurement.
{"formula": "Rb2YGaSi4O12", "space_group": "C2/c", "property": "electric field gradients and quadrupole couplings", "method": {"name": "r²SCAN", "program": "dft", "known_error": "In our tests on 74 crystals, 83 quadrupole couplings of various elements lay typically 10% from the measured ones, and within 25% four times in five, though small ones can be far off."}, "notes": ["The gradients are for atoms at rest. Vzz is the tensor's principal value of largest size. A coupling is the size of eQVzz/h, for the isotope's tabulated quadrupole moment Q (Stone, IAEA, INDC(NDS)-0833, 2021). A site's number counts its element's sites in the structure's order.", "The remaining notes are on the crystal's structure and ground state.", "The gap in r²SCAN is typically 20 to 30% too narrow, by our tests."], "caution": "Some of these results are doubtful; see the notes after them.", "values": {"sites": {"Rb1": {"Vzz_1e21_V_per_m2": -5.03, "asymmetry": 0.62, "isotope": "87Rb", "quadrupole_coupling_size_MHz": 16.2, "highest_NQR_line_MHz": 8.62}, "Rb2": {"Vzz_1e21_V_per_m2": -2.19, "asymmetry": 0.72, "isotope": "87Rb", "quadrupole_coupling_size_MHz": 7.06, "highest_NQR_line_MHz": 3.82}, "Y": {"Vzz_1e21_V_per_m2": 12.6, "asymmetry": 0.51}, "Ga": {"Vzz_1e21_V_per_m2": 2.9, "asymmetry": 0.38, "Vzz_axis": "at 48° to its shortest bond (to O)", "isotope": "69Ga", "quadrupole_coupling_size_MHz": 12.0, "highest_NQR_line_MHz": 6.13}, "Si1": {"Vzz_1e21_V_per_m2": 1.36, "asymmetry": 0.64}, "Si2": {"Vzz_1e21_V_per_m2": -2.75, "asymmetry": 0.4}, "Si3": {"Vzz_1e21_V_per_m2": -1.09, "asymmetry": 0.52}, "Si4": {"Vzz_1e21_V_per_m2": -3.82, "asymmetry": 0.85}, "O1": {"Vzz_1e21_V_per_m2": 7.34, "asymmetry": 0.57, "isotope": "17O", "quadrupole_coupling_size_MHz": 4.55, "highest_NQR_line_MHz": 1.29}, "O2": {"Vzz_1e21_V_per_m2": 7.24, "asymmetry": 0.64, "isotope": "17O", "quadrupole_coupling_size_MHz": 4.48, "highest_NQR_line_MHz": 1.26}, "O3": {"Vzz_1e21_V_per_m2": 7.73, "asymmetry": 0.36, "isotope": "17O", "quadrupole_coupling_size_MHz": 4.79, "highest_NQR_line_MHz": 1.4}, "O4": {"Vzz_1e21_V_per_m2": 8.68, "asymmetry": 0.2, "isotope": "17O", "quadrupole_coupling_size_MHz": 5.37, "highest_NQR_line_MHz": 1.6}, "O5": {"Vzz_1e21_V_per_m2": 7.74, "asymmetry": 0.25, "isotope": "17O", "quadrupole_coupling_size_MHz": 4.79, "highest_NQR_line_MHz": 1.42}, "O6": {"Vzz_1e21_V_per_m2": 7.77, "asymmetry": 0.43, "isotope": "17O", "quadrupole_coupling_size_MHz": 4.81, "highest_NQR_line_MHz": 1.4}, "O7": {"Vzz_1e21_V_per_m2": 6.32, "asymmetry": 0.89, "isotope": "17O", "quadrupole_coupling_size_MHz": 3.91, "highest_NQR_line_MHz": 1.05}, "O8": {"Vzz_1e21_V_per_m2": 4.41, "asymmetry": 0.1, "isotope": "17O", "quadrupole_coupling_size_MHz": 2.73, "highest_NQR_line_MHz": 0.818}, "O9": {"Vzz_1e21_V_per_m2": 8.36, "asymmetry": 0.32, "isotope": "17O", "quadrupole_coupling_size_MHz": 5.17, "highest_NQR_line_MHz": 1.52}, "O10": {"Vzz_1e21_V_per_m2": 4.33, "asymmetry": 0.68, "isotope": "17O", "quadrupole_coupling_size_MHz": 2.68, "highest_NQR_line_MHz": 0.747}, "O11": {"Vzz_1e21_V_per_m2": 4.51, "asymmetry": 0.18, "isotope": "17O", "quadrupole_coupling_size_MHz": 2.79, "highest_NQR_line_MHz": 0.832}, "O12": {"Vzz_1e21_V_per_m2": 3.81, "asymmetry": 0.38, "isotope": "17O", "quadrupole_coupling_size_MHz": 2.36, "highest_NQR_line_MHz": 0.689}}}, "structure": {"cell": {"a": 26.933, "b": 7.27, "c": 14.881, "beta": 123.23}, "sites": [["Rb", "8f", 0.0352, 0.2341, 0.4537], ["Rb", "8f", 0.191, 0.006, 0.9654], ["Y", "8f", 0.2312, 0.2178, 0.7503], ["Ga", "8f", 0.0696, 0.2017, 0.7253], ["Si", "8f", 0.0623, 0.2732, 0.922], ["Si", "8f", 0.1198, 0.1402, 0.161], ["Si", "8f", 0.1634, 0.4758, 0.2973], ["Si", "8f", 0.1686, 0.4707, 0.5102], ["O", "8f", 0.0054, 0.3298, 0.6204], ["O", "8f", 0.0667, 0.1384, 0.8405], ["O", "8f", 0.0724, 0.0081, 0.1632], ["O", "8f", 0.0928, 0.1569, 0.0327], ["O", "8f", 0.0981, 0.4639, 0.9411], ["O", "8f", 0.1132, 0.3425, 0.2031], ["O", "8f", 0.1416, 0.3107, 0.7733], ["O", "8f", 0.1734, 0.2927, 0.5777], ["O", "8f", 0.1786, 0.4044, 0.4138], ["O", "8f", 0.1878, 0.0749, 0.2272], ["O", "8f", 0.2124, 0.3623, 0.0763], ["O", "8f", 0.2228, 0.4807, 0.2968]], "relaxed_in": "r²SCAN", "starting_structure": "a measured one from the Crystallography Open Database"}, "ground_state": {"method": "r²SCAN", "program": "dft", "energy_above_hull_meV_per_atom": 0, "magnetic_order": "none"}, "notes_on_the_results": {"notes": ["By Löwdin's projections, Ga's p orbital along the axis of Vzz holds 0.40 electrons, and the two across it 0.43 each on average. These counts move charge from anions to cations, so they compare only between sites with like neighbours, and to about 0.03 electron. In our tests an imbalance of under 0.2 electron followed the gradient poorly.", "Where the asymmetry is near 1, Vzz's sign and axis say little."]}, "run_times": {"this_property": ["r²SCAN single point with electric field gradients (80 atoms, 40 k-points): 42 s on 16 vCPUs (AMD EPYC).", "r²SCAN single point (80 atoms, 40 k-points): 67 s on 16 vCPUs (AMD EPYC).", "Together these used 29 vCPU-minutes."]}}